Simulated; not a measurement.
{"material": "amorphous Si₆₈P₁₇Al₁₅ oxide", "nominal_atomic_percent": {"Al": 4.98, "O": 66.78, "P": 5.65, "Si": 22.59}, "how_its_cells_were_made": "The learned potential PET-MAD-S 1.6 cooled 6 melts of about 98 atoms (starting temperature 3900 to 4500 K) at 87 to 99 K/ps, with its pressure corrected to DFT's, to 45% of their starting temperature, and then to 300 K in a few ps. VASP, in r²SCAN+rVV10 without spin, then relaxed each glass's atoms and volume at 0 K. Springs kept the hot anions from pairing. So fast a quench leaves more disorder than a real glass has, and the composition may really crystallise or unmix.", "cell": "Number 4 of 6. One cell's values scatter about the glass's.", "atoms_in_the_cell": {"Al": 5, "O": 66, "P": 5, "Si": 23}, "structure": {"method": "A learned potential's quench, last relaxed in r²SCAN+rVV10 by our DFT code.", "cubic_cell_side_angstrom": 11.261, "positions_angstrom": {"Al": [[9.78, 1.0, 1.84], [6.3, 8.65, 7.0], [6.19, 3.21, 7.21], [8.6, 4.63, 9.64], [7.12, 1.96, 1.49]], "O": [[6.7, 4.94, 7.44], [5.86, 11.08, 3.2], [2.37, 10.86, 10.94], [10.9, 10.23, 9.42], [5.46, 8.36, 8.48], [7.95, 9.17, 1.2], [2.7, 4.6, 5.48], [9.83, 10.05, 6.44], [6.98, 4.6, 10.31], [8.84, 5.26, 6.37], [10.12, 7.35, 5.62], [4.51, 4.69, 3.6], [8.58, 6.1, 8.68], [2.18, 4.1, 0.8], [6.15, 2.52, 0.06], [7.16, 0.25, 0.58], [0.78, 7.93, 10.09], [7.47, 7.32, 6.83], [0.18, 8.37, 7.6], [0.68, 6.3, 1.01], [7.95, 9.64, 3.79], [7.04, 5.03, 4.0], [6.33, 2.79, 2.84], [5.47, 3.15, 8.91], [8.92, 3.31, 8.52], [10.18, 11.05, 0.67], [5.76, 3.31, 5.51], [0.97, 2.77, 4.61], [5.85, 8.55, 2.54], [0.14, 2.47, 9.2], [9.69, 5.39, 3.95], [6.96, 10.28, 7.15], [5.02, 0.27, 6.09], [8.12, 7.19, 2.92], [8.47, 4.9, 1.75], [9.82, 4.48, 10.83], [1.92, 5.28, 3.11], [11.04, 4.04, 1.89], [2.08, 8.47, 1.03], [2.47, 1.28, 8.87], [10.52, 0.76, 5.0], [2.06, 9.85, 8.63], [8.47, 9.99, 10.25], [6.17, 9.48, 10.78], [1.78, 0.22, 4.38], [10.0, 1.17, 7.35], [2.84, 9.35, 6.02], [2.39, 3.87, 9.44], [3.31, 6.97, 4.62], [0.14, 4.94, 5.92], [3.73, 9.39, 3.73], [6.84, 1.55, 7.37], [1.52, 2.99, 7.12], [0.82, 11.12, 6.7], [4.13, 10.29, 1.42], [8.97, 2.48, 1.16], [7.44, 0.53, 5.26], [8.27, 0.81, 2.78], [4.43, 10.79, 9.22], [5.31, 8.39, 5.62], [9.34, 1.07, 9.83], [0.01, 1.3, 2.63], [3.83, 8.7, 10.57], [4.56, 4.38, 10.87], [0.52, 9.21, 5.01], [2.7, 6.24, 10.68]], "P": [[7.41, 10.12, 0.1], [10.58, 0.15, 6.4], [6.43, 0.34, 6.51], [5.82, 3.61, 10.32], [7.83, 5.95, 7.35]], "Si": [[9.63, 4.0, 1.07], [2.96, 4.64, 10.75], [1.33, 3.84, 5.78], [3.85, 8.45, 5.05], [2.83, 11.07, 9.38], [3.18, 5.41, 4.16], [1.58, 7.24, 0.06], [4.89, 9.86, 2.76], [9.9, 2.1, 8.75], [0.69, 9.08, 8.97], [10.09, 5.73, 5.46], [7.37, 11.17, 3.79], [3.07, 9.6, 0.43], [7.46, 8.59, 2.66], [1.14, 4.91, 1.75], [9.83, 10.91, 10.4], [0.59, 1.31, 4.08], [8.28, 5.6, 3.18], [4.99, 9.31, 9.63], [1.66, 2.66, 8.68], [10.79, 8.67, 6.17], [1.67, 10.28, 5.46], [5.89, 3.85, 4.0]]}}, "density": {"method": "The volume that VASP's r²SCAN+rVV10 gave after the learned potential's quench.", "known_error": "It was 4% from the measured density (root mean square) in 45 oxide glasses and dense films.", "g_per_cm3": 2.32}, "thermal_conductivity": {"method": "Calculated by the harmonic theory of Allen and Feldman, in r²SCAN+rVV10 without spin, by our plane-wave PAW DFT code. That relaxed the cell's atoms again at its volume, to 0.003 eV/Å, and found its force constants by perturbation theory, at 500 eV and Γ. They were interpolated to 4×4×4 wavevectors, with the long-ranged forces of the Born charges. A mode's diffusivity sums its couplings to the others by the heat flux, and we gave that sum's delta function a Gaussian's standard deviation of 1.5 meV, which is four spacings of the lower half of the modes. The modes have Bose–Einstein statistics, and the structure is frozen at every temperature. Anharmonicity, the long free paths of sound waves, any electrons' heat and a film's interfaces are left out.", "known_error": "It usually reads low, and it failed its check on films. For about 55 bulk oxide glasses at room temperature, it gave a median 0.8 of the measured value, and 0.65 to 1.1 for eight in ten. About a quarter of those were measured as diffusivities, which we multiplied by our own heat capacities. For 19 oxide and nitride films the median was 0.8 too, but that range was 0.5 to 1.6, and it predicted the changes between one laboratory's films no better than assuming none. In–Zn and In–Ga–Zn oxides read 0.45 to 0.75, and no oxide of Hf or Zr could be checked. Other temperatures are nearly unchecked, and the cold values can be much lower still, as Si₃N₄'s was at 100 K.", "at_300_k_w_per_m_k": 0.953, "along_x_y_and_z_at_300_k_w_per_m_k": [0.851, 1.05, 0.955], "by_temperature_w_per_m_k": {"100 K": 0.481, "150 K": 0.668, "200 K": 0.795, "250 K": 0.885, "300 K": 0.953, "400 K": 1.05, "500 K": 1.1, "600 K": 1.14}}, "dielectric_response": {"method": "Perturbation theory in r²SCAN+rVV10 by our DFT code, on a shifted 2×2×2 mesh, with the ions' part from the harmonic modes at Γ. One soft mode can dominate that part in a cell.", "known_error": "These weren't themselves checked against measurements. In 356 oxide cells both constants were a median 2% above those of a method in VASP, whose static constant erred by about 25% against measured oxides. That one was 1.6 to 1.8 times too high for five of nine films with much La or Zr, and only 0.4 to 0.6 of the four highest measured constants, those of Nb₂O₅, SrTa₂O₆, LaLuO₃ and a bismuth borate.", "electronic_dielectric_constant": 2.2, "static_dielectric_constant": 4.05, "mean_born_charges_e": {"Al": 2.8, "O": -1.59, "P": 3.42, "Si": 3.22}}, "run_times": ["r²SCAN+rVV10 relaxation, perturbation theory with a field and Allen–Feldman sums in our DFT code (99 atoms): 390 s on 16 vCPUs (AMD EPYC)."]}